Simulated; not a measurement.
{"formula": "BaHf(PO4)2", "space_group": "C2/m", "property": "point defect", "of": {"defect": "interstitial Ba"}, "method": {"name": "r²SCAN supercell at one k-point, searched from several starting structures in PBEsol, relaxed in VASP, given its energies by single points in our DFT code, corrected for its size, and set against HSE06's band edges", "program": "VASP 6.6.1 for the supercells' structures, with our DFT code for their energies, our DFT code for the band edges and the permittivity, and pydefect 0.10.1 for the correction", "known_error": "This sort of defect wasn't checked systematically, but donors' levels deeper than 0.1 eV were 0.4 eV from measured ones on average, and anion vacancies' 0.6 eV; formation energies were 0.5 eV off for Schottky and Frenkel pairs, nearly all in halides, and a like calculation of neutral oxygen vacancies was 0.8 eV off. All those tests but the oxygen vacancies' had VASP's energies for the supercells, and not our DFT code's. The cells weren't relaxed again in our DFT code, which would usually change the energies only slightly. A capture's relaxation and emission peak are more sensitive to that."}, "notes": ["Charges from +2 to −2 were calculated, in a supercell of 48 atoms whose images lie 9.5 Å apart. There, at one mean-value k-point, away from Γ, VASP relaxed 13 defect structures with PBEsol, and then, with r²SCAN, the best at each charge that the defect held. A relaxation stops, often at its first step in the second functional, once it is predicted to gain under 4 meV more in the first or 8 meV in the second, and that gain is counted. One that runs out of steps may have up to 50 meV left. The size correction (after Kumagai and Oba) uses a static permittivity of 8.1 to 17.8 by axis.", "Only its likeliest places were calculated, so a lower one may have been missed. Only the nearest neighbours are listed, so longer bonds may be left out. HSE06 often makes so wide a gap too narrow, by a few tenths of an eV or, in the widest, by over 2 eV, so levels may lie further from one edge or both than is given, and one just inside the true gap may be missed. The edges' error also passes into the formation energies of charged states, and of those with a shallow or localised carrier.", "The remaining notes are on the crystal's structure and ground state.", "The gap in r²SCAN is typically 20 to 30% too narrow, by our tests."], "caution": "Some of these results are doubtful; see the notes after them.", "values": {"host_band_gap_eV": 6.82, "stable_charges": [2, 1, 0], "further_charges_may_be_stable": true, "transition_levels": [{"charges": "+2/+1", "above_valence_band_eV": 5.27, "below_conduction_band_eV": 1.55, "kind": "electron localised at the defect"}, {"charges": "+1/0", "above_valence_band_eV": null, "below_conduction_band_eV": null}], "formation_energy_with_fermi_level_at_valence_band_top_eV": {"+2": -5.92, "+1": -0.64, "0": null}, "formation_energy_with_fermi_level_in_mid_gap_eV": 0.91, "growth_for_these_energies": {"favours_the_defect": "most", "chemical_potentials_from_elements_at_0_K_eV": {"Ba": -3.91}, "in_equilibrium_with": ["elemental P", "solid Ba₃(PO₄)₂ from the Materials Project", "solid HfO₂ from the Materials Project"]}, "opposite_growth": {"chemical_potentials_from_elements_at_0_K_eV": {"Ba": -7.28}, "in_equilibrium_with": ["O₂ gas at 1000 K and 1 bar", "solid HfP₂O₇ from the Materials Project"], "adds_to_formation_energy_eV": 3.36}, "unpaired_electrons": {"+2": 0, "+1": 1}, "capture_of_a_carrier": {"charge_before": 1, "captures": "hole", "zero_phonon_line_eV": 5.27, "relaxation_energy_eV": 1.38, "mean_phonon_energy_meV": 73, "huang_rhys_factor": null, "classical_barrier_to_nonradiative_capture_eV": 2.73, "emission_peak_if_radiative_eV": 3.89, "emission_width_at_300_K_eV": 0.8}}, "structure": {"cell": {"a": 8.546, "b": 5.313, "c": 7.892, "beta": 93.46}, "sites": [["Ba", "2a", 0, 0, 0], ["Hf", "2c", 0, 0, 0.5], ["P", "4i", 0.3636, 0, 0.719], ["O", "4i", 0.2282, 0, 0.5828], ["O", "4i", 0.313, 0, 0.8991], ["O", "8j", 0.0349, 0.2637, 0.3111]], "relaxed_in": "r²SCAN", "starting_structure": "a calculated one from the Materials Project"}, "ground_state": {"method": "r²SCAN", "program": "our DFT code", "energy_above_hull_meV_per_atom": 0, "magnetic_order": "none"}, "notes_on_the_results": {"notes": ["Aligned by the mean electrostatic potential, HSE06's valence-band top lies 0.81 eV below r²SCAN's, and its conduction-band bottom 0.43 eV above r²SCAN's, whose gap is 5.58 eV with the supercell's settings. These values leave out spin–orbit coupling, which narrows the ground state's gap by 0.02 eV. Unless it is said below, a deep level stays put while those edges move, so its depth changes by that edge's shift.", "The formation energies and levels are from single points in our DFT code with r²SCAN, at the same k-point, on the structures that VASP relaxed: the perfect cell's and the defect's at charges of +2, +1, 0, −1 and −2, and also as the trapped electron distorts it. The elements' energies are our DFT code's too, as the chemical potentials are. The structures, the spins, the orbitals that decide which states count, the band masses and the relaxation that follows a capture are VASP's. So are r²SCAN's own gap and band edges above, and the energy by which the perfect crystal traps a carrier, which therefore compares only roughly with the energies here.", "At the level (+2/+1) the electron is localised on a single Hf (one with 6 O neighbours). Its energy is taken from the orbital that it fills, in the distorted cell with that orbital empty, since r²SCAN would spread it out, and moves with the conduction-band bottom from r²SCAN to HSE06. The level (+1/0) isn't given: a further electron may well be held like the one before it, but this method can't show how deeply.", "At a charge of +2, it has 10 O at 2.56 to 2.94 Å and 2 P at 3.05 Å. At a charge of −1, with one unpaired electron and 87% of the atoms' spin on three Hf, it has 10 O at 2.70 to 3.10 Å and 3 P at 3.04 to 3.27 Å. At a charge of +1 the defect has the localised electron. 79% of its orbital is on one Hf. The Hf's 6 bonds to O, of 1.99 to 2.11 Å, lengthen by between 0.02 and 0.13 Å.", "From its element at 0 K, whatever else that would form, it costs 3.91 eV less.", "At a charge of +1 the defect can capture a hole from the valence-band top, which frees 5.27 eV. The atoms then move, by 4.5 amu^½ Å in mass-weighted distance, and give 1.38 eV to phonons, so the emission peaks at 3.89 eV. Of that relaxation, 0.52 eV is the correction for the cell's size, mostly for the ions' polarisation beyond it. The motion and its forces are only those within the cell. By the forces that set off that motion, the phonons' mean energy is 73 meV, and so the Huang–Rhys factor is 19. That makes the band 0.75 eV wide at half its height in the cold, and 0.80 eV at 300 K. The two states' parabolas cross 2.7 eV up, which is the classical barrier to capture without light. Any error in HSE06's gap passes into these energies. Stiff modes rule the phonons' mean energy, and far softer ones the atoms' motion, so that Huang–Rhys factor can't be trusted. The hole is taken from its band's edge, though by this method it first traps itself in this crystal, by 1.20 eV, which would lower the zero-phonon line by as much. In our tests in GaN, this method's emission peaks were 0.15 to 0.9 eV too low.", "At a charge of −1 the defect has more electrons than its kind usually holds. The extra electrons may be trapped on the host's atoms beside it, and no run shows whether they would be lower if trapped far away.", "These further numbers aren't settled. By r²SCAN's own states, at +2, +1, 0, −1 and −2, without the trapped one, (+1/0) lies 0.54 eV below the conduction-band bottom, and (0/−1) lies 0.41 eV below the conduction-band bottom.", "At a charge of −1, but for the move of the conduction-band bottom to HSE06's, electrons are bound hardly more deeply than in the perfect crystal, if at all, and may lie on the host. So that charge isn't counted. By this method an electron also traps itself in the perfect crystal, by 0.84 eV, so no more than the rest of its depth binds it to the defect. Whether a charge more negative than 0 is stable isn't known, since that turns on an energy that this method can't give.", "These numbers aren't settled, and are only for information. With the Fermi level at the valence-band top, the formation energy came out at 6.06 eV or less at a charge of 0 and 12.79 eV at −1. A bound isn't a run's energy, but that of the next charge with a weakly bound carrier added.", "O₂ is taken as no richer than at 1000 K and 1 bar, and all else is at 0 K. With the Fermi level less than 2.96 eV above the valence-band top its energy is below zero, so it would form until it had pushed the Fermi level back."]}, "run_times": {"this_property": ["Our DFT code, r²SCAN single point (12 atoms, 48 k-points): 9 s on 4 vCPUs (AMD EPYC).", "Our DFT code, HSE06 single point with band energies (12 atoms, 30 k-points, bands at 3 k-points): 56 s on 16 vCPUs (AMD EPYC).", "Our DFT code, r²SCAN single point with band energies (12 atoms, 108 k-points, bands at 4 k-points): 10 s on 4 vCPUs (AMD EPYC).", "Our DFT code, r²SCAN DFPT Γ-point phonons, permittivity and Born charges with their ground state (12 atoms, 48 k-points, further k-points of its own for the field's response): 26 s on 16 vCPUs (AMD EPYC).", "pydefect, finite-size charge corrections, 23 runs: 2 to 4 s each on 4 vCPUs (AMD EPYC), summing to 53 s.", "Our DFT code, r²SCAN single point, 7 runs (1 k-point): from 10 s (48 atoms) to 61 s (49 atoms, spin-polarised, charged cell) on 4 vCPUs (Intel Xeon), summing to 3.5 min.", "Our DFT code, r²SCAN single point with band energies (12 atoms, 108 k-points, bands at 14 k-points): 21 s on 4 vCPUs (Intel Xeon).", "Its runs, timed or not, include those on the perfect crystal, and any on an element, but not those behind its hull of competing phases."]}}